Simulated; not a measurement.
{"formula": "Hf2Zr4In3C3", "space_group": "C2/c", "property": "Bader charges", "method": {"name": "r²SCAN, with Bader's analysis of the density", "program": "our DFT code", "known_error": "In our tests on over 100 crystals, our DFT code's and VASP's mean charges of an element differed by 0.01 e in the median, and by about 0.3 e at most, in perchlorates, where our DFT code's match a calculation with all the electrons."}, "notes": ["A Bader charge is not an oxidation state: in a salt it's usually smaller, and in an alloy it also counts how the atoms share the space.", "Our own script averages the atoms' charges, and gives any maximum of the density on a bond between two like atoms of a non-metal or metalloid to those atoms.", "Electrons between the atoms, as in an electride, count as an atom's unless the density has a maximum there.", "The values leave out spin–orbit coupling."], "values": {"mean_charges_e": {"Hf": 1.61, "Zr": 1.6, "In": -0.94, "C": -2.26}, "mean_basin_volumes_Å3": {"Hf": 14.6, "Zr": 14.5, "In": 28.8, "C": 14.7}}, "structure": {"cell": {"a": 10.04, "b": 5.796, "c": 15.322, "beta": 102.61}, "sites": [["Hf", "8f", 0.0572, 0.084, 0.9194], ["Zr", "8f", 0.1111, 0.4181, 0.0832], ["Zr", "8f", 0.2216, 0.416, 0.4168], ["In", "4e", 0, 0.5895, 0.25], ["In", "8f", 0.1634, 0.08, 0.2497], ["C", "4c", 0.25, 0.25, 0], ["C", "8f", 0.0822, 0.2467, 0.5]], "relaxed_in": "r²SCAN", "starting_structure": "a calculated one from the Open Quantum Materials Database"}, "ground_state": {"method": "r²SCAN", "program": "our DFT code", "energy_above_hull_meV_per_atom": 0, "magnetic_order": "none"}, "run_times": {"this_property": ["Our DFT code, r²SCAN single point with Bader charges (24 atoms, 225 k-points): 41 s on 16 vCPUs (AMD EPYC)."]}}